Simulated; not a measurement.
{"formula": "LaCdTl", "space_group": "P6_3/mmc", "property": "phonon spectrum", "method": {"name": "harmonic phonons by finite displacements in r²SCAN", "program": "Our DFT code for the forces and phonopy 4.13 for the interpolation, with our own scripts for the force constants and sums", "known_error": "In our tests of r²SCAN, 11 of 136 crystals with a measured structure had an imaginary mode, and in 7 crystals whose lowest mode was at 20i to 73i cm⁻¹, VASP's lay within 9 cm⁻¹ of it."}, "notes": ["The force constants are from frozen waves at 8 distinct wavevectors, on a superlattice that is at least 15 Å across.", "The electrons are smeared by 0.15 eV, which weakens any anomaly that comes from the Fermi surface.", "The zone's boundary is listed only where a wave doubles the cell.", "The k-points can move a metal's low modes far: in our tests a denser mesh raised one by half in one metal, and made a large imaginary one real in another.", "The spectrum is that of this magnetic state, and weak moments that the real metal lacks could hide an instability.", "The dispersion's lines are in the reciprocal axes of the conventional cell, and run from Γ up to the wave that doubles the primitive cell. A point with * is interpolated, which is least sure for the lowest branches, and can make a real mode imaginary.", "A negative frequency is an imaginary one.", "The vibrations are calculated without spin–orbit coupling, which can shift them with such heavy atoms.", "The remaining notes are on the crystal's structure and ground state.", "A real form can lie above another if it is made at high pressure or temperature. DFT can also misrank two forms, as r²SCAN puts rutile above anatase, and hcp Co above bcc."], "caution": "Some of these results are doubtful; see the notes after them.", "structure": {"cell": {"a": 5.012, "c": 7.811}, "sites": [["La", "2a", 0, 0, 0], ["Cd", "2c", "1/3", "2/3", 0.25], ["Tl", "2d", "1/3", "2/3", 0.75]], "relaxed_in": "r²SCAN", "starting_structure": "a calculated one from the Materials Project"}, "values": {"has_imaginary_modes": true, "most_imaginary_frequency_cm-1": -77, "most_imaginary_at": "Γ", "highest_frequency_cm-1": 149, "optical_frequencies_at_gamma_cm-1": [-77, 30, 38, 59, 59, 83, 83, 84, 101, 101, 123, 139, 139, 139, 139], "frequencies_at_zone_boundary_cm-1": {"M": [-51, -36, 36, 46, 57, 57, 66, 77, 78, 80, 85, 86, 88, 105, 122, 136, 138, 146], "A": [-14, -14, 40, 40, 40, 40, 41, 41, 96, 96, 96, 96, 99, 99, 139, 139, 139, 139], "L": [19, 19, 30, 30, 57, 57, 75, 75, 77, 77, 81, 81, 99, 99, 130, 130, 143, 143]}, "dispersion_cm-1": {"(ζ, 0, 0)": {"ζ = 0": [-77, 0, 0, 0, 30, 38, 59, 59, 83, 83, 84, 101, 101, 123, 139, 139, 139, 139], "ζ = 1/8*": [-74, 19, 20, 24, 33, 34, 59, 61, 83, 83, 84, 96, 98, 120, 137, 138, 139, 140], "ζ = 1/4*": [-66, -15, 32, 35, 38, 59, 64, 67, 80, 82, 83, 84, 90, 112, 134, 137, 138, 143], "ζ = 3/8*": [-56, -30, 33, 44, 51, 58, 71, 77, 78, 81, 82, 84, 87, 103, 129, 136, 138, 146], "ζ = 1/2": [-51, -36, 36, 46, 57, 57, 66, 77, 78, 80, 85, 86, 88, 105, 122, 136, 138, 146]}, "(ζ, ζ, 0)": {"ζ = 0": [-77, 0, 0, 0, 30, 38, 59, 59, 83, 83, 84, 101, 101, 123, 139, 139, 139, 139], "ζ = 1/6": [-63, -22, 32, 38, 42, 60, 69, 72, 80, 81, 81, 85, 86, 110, 130, 138, 141, 142], "ζ = 1/4*": [-52, -33, 36, 44, 54, 60, 68, 71, 78, 81, 85, 87, 96, 101, 123, 133, 141, 146], "ζ = 1/3": [-42, -42, 42, 42, 59, 60, 64, 64, 77, 89, 89, 89, 99, 99, 126, 126, 139, 149], "ζ = 1/2": [-51, -36, 36, 46, 57, 57, 66, 77, 78, 80, 85, 86, 88, 105, 122, 136, 138, 146]}, "(0, 0, ζ)": {"ζ = 0": [-77, 0, 0, 0, 30, 38, 59, 59, 83, 83, 84, 101, 101, 123, 139, 139, 139, 139], "ζ = 1/8*": [-73, 11, 11, 14, 32, 38, 57, 57, 85, 85, 85, 101, 101, 121, 139, 139, 139, 139], "ζ = 1/4*": [-61, 22, 22, 27, 33, 41, 53, 53, 87, 88, 88, 100, 100, 115, 139, 139, 139, 139], "ζ = 3/8*": [-43, 28, 32, 32, 36, 42, 47, 47, 91, 92, 92, 98, 98, 107, 139, 139, 139, 139], "ζ = 1/2": [-14, -14, 40, 40, 40, 40, 41, 41, 96, 96, 96, 96, 99, 99, 139, 139, 139, 139]}}, "density_of_states": {"bin_width_cm-1": 10, "percent_of_modes": [0, 2, 3, 8, 4, 9, 4, 11, 17, 6, 5, 1, 4, 9, 9], "percent_imaginary": 7.8}, "mean_frequency_cm-1": null, "zero_point_energy_meV_per_atom": null, "vibrational_entropy_J_per_K_mol_atoms": null, "isochoric_heat_capacity_J_per_K_mol_atoms": null}, "ground_state": {"method": "r²SCAN", "program": "our DFT code", "energy_above_hull_meV_per_atom": 57, "magnetic_order": "ferromagnetic"}, "notes_on_the_results": {"notes": ["The imaginary modes weren't calculated again with more k-points, although too few can make one where the bands are steep.", "There are imaginary modes at 6 of the 8 wavevectors that were calculated. The lowest calculated mode is 77i cm⁻¹ at Γ. It has 56% of its kinetic energy on Cd and 42% on Tl, and moves the atoms mostly along c. Cd moves furthest. So in r²SCAN the crystal would distort at 0 K, but that functional can invent such a mode in a magnetic metal. In our test it gave a stable ferromagnet (hcp Co) a mode of about 250i cm⁻¹ in two codes, where PBEsol has a real one at 266 cm⁻¹.", "The sums over the modes don't count as values, since they need every mode to be real. With every imaginary mode, which is 7.8% of all, taken as a real one of the same size, the sums over the zone give a mean frequency of 81 cm⁻¹, a zero-point energy of 15.0 meV per atom, and at 298 K an entropy of 52.2 and a heat capacity of 24.6 J/(K·mol of atoms).", "The forces are those of its calculated ferromagnetic order at 0 K.", "The remaining notes are on the crystal's structure and ground state.", "The crystal lies 57 meV per atom above another structure of this formula, one from OQMD in space group P6_3mc.", "DFT often gives a metal weak moments that the real one lacks, so this one's may not be real."]}, "run_times": {"this_property": ["Our DFT code, r²SCAN single point (6 atoms, 864 k-points, spin-polarised): 62 s on 4 vCPUs (Intel Xeon).", "Our DFT code, r²SCAN single point, 19 runs (spin-polarised): from 79 s (6 atoms, 864 k-points) to 8.6 min (18 atoms, 288 k-points) on 16 vCPUs, summing to 87 min.", "Our DFT code, r²SCAN single point, 7 runs (36 atoms, 144 k-points, spin-polarised): 11 to 20 min each on 32 vCPUs (Intel Xeon), summing to 1.7 h.", "phonopy, phonon spectrum and thermal properties from given force constants (6 atoms): 2 s on 4 vCPUs (AMD EPYC).", "phonopy, phonon density of states from given force constants (6 atoms): 2 s on 4 vCPUs (AMD EPYC).", "phonopy, phonon dispersion from given force constants (6 atoms): 2 s on 4 vCPUs (AMD EPYC).", "Together these used 77 vCPU-hours."]}}